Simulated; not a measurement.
{"formula": "CsSnCl3", "space_group": "Pm-3m", "property": "the band gap in LAK, TASK, mTASK or HLE17, semilocal stand-ins for a hybrid", "method": {"name": "a meta-GGA made for gaps, starting from the crystal as relaxed in r²SCAN+rVV10", "program": "VASP 6.6.1", "settings": {"functional": "mTASK"}, "run_in": "mTASK", "in_general": "Each meta-GGA is self-consistent on the ground state's structure and magnetic order, without spin–orbit coupling. Against measured gaps, our mean signed errors for s–p semiconductors and for insulators over 4.5 eV were: TASK +0.1 and −0.5 eV, mTASK +0.4 and +0.5, LAK −0.2 and −2.4, HLE17 −0.3 and −1.7, and r²SCAN −0.6 and −2.5. All were low for oxides with empty d shells, and TASK averaged −0.7 in oxides and fluorides. VASP gives the levels, and our own scripts find the band edges. Any check in GPAW calls Libxc through a wrapper of our own for LAK and HLE17, and makes some of its PAW files afresh."}, "structure": {"cell": {"a": 5.521}, "sites": [["Cs", "1a", 0, 0, 0], ["Sn", "1b", 0.5, 0.5, 0.5], ["Cl", "3c", 0, 0.5, 0.5]], "relaxed_in": "r²SCAN+rVV10", "starting_structure": "a calculated one from the Materials Project"}, "values": {"band_gap_in_mTASK_in_eV": 1.58, "excess_of_the_least_direct_gap_over_the_band_gap_in_mTASK_in_eV": 0}, "notes_on_the_results": {"notes": ["Band gap in mTASK, by VASP, on the structure that r²SCAN+rVV10 gave: 1.58 eV, direct, at R.", "Band gap in r²SCAN+rVV10 itself, by our DFT code in the ground state: 0.81 eV, direct, at R."]}, "run_times": {"this_calculation": ["VASP, mTASK ground state and band-edge search (5 atoms, 108 k-points): 47 s on 16 vCPUs (AMD EPYC)."]}}